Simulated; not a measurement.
{"formula": "CdZnSe2", "space_group": "Cm", "property": "point defect", "of": {"defect": "Se vacancy", "site": ["Se", "2a", 0.9295, 0, 0.3179]}, "method": {"name": "DD-RSH-CAM supercell at one k-point, with the atoms held where r²SCAN+rVV10 left them after a search in PBEsol, and corrected for its size", "program": "VASP 6.6.1, with our DFT code for the band gap and the permittivities, and pydefect 0.10.1 for the correction", "known_error": "Seven anion vacancies' levels were 0.2 eV from measured ones on average."}, "notes": ["Only the nearest neighbours are listed, so longer bonds may be left out.", "The remaining notes are on the crystal's structure and ground state.", "The gap in r²SCAN+rVV10 is typically 20 to 30% too narrow, by our tests."], "caution": "Some of these results are doubtful; see the notes after them.", "structure": {"cell": {"a": 13.726, "b": 4.123, "c": 7.23, "beta": 99.62}, "sites": [["Cd", "2a", 0, 0, 0], ["Cd", "2a", 0.2438, 0, 0.7335], ["Zn", "2a", 0.4926, 0, 0.484], ["Zn", "2a", 0.7485, 0, 0.2447], ["Se", "2a", 0.1949, 0, 0.0709], ["Se", "2a", 0.4381, 0, 0.7878], ["Se", "2a", 0.6731, 0, 0.5285], ["Se", "2a", 0.9295, 0, 0.3179]], "relaxed_in": "r²SCAN+rVV10", "starting_structure": "a calculated one from the Alexandria database"}, "values": {"host_band_gap_eV": 2.39, "stable_charges": [2, 0], "further_charges_may_be_stable": true, "transition_levels": [{"charges": "+2/0", "above_valence_band_eV": 1.58, "below_conduction_band_eV": 0.81}]}, "ground_state": {"method": "r²SCAN+rVV10", "program": "our DFT code", "energy_above_hull_meV_per_atom": 10, "magnetic_order": "none"}, "notes_on_the_results": {"notes": ["Charges from +2 to 0 were calculated, in a supercell of 48 atoms whose images lie 11.0 Å apart. There, at one mean-value k-point, away from Γ, VASP relaxed nine defect structures with PBEsol, and then, with r²SCAN+rVV10, the best at each charge that the defect held. A relaxation stops, often at its first step in the second functional, once it is predicted to gain under 4 meV more in the first or 8 meV in the second, and that gain is counted. One that runs out of steps may have up to 50 meV left. The size correction (after Kumagai and Oba) uses a static permittivity of 9.7 to 9.8 by axis. Of three sites it is on the one that is lowest at a charge of +2, by 0.02 and 0.02 eV in PBEsol. Its other charges were started only there, and on another site its levels may differ. Of the four sites that Se has, only three were calculated.", "VASP then ran DD-RSH-CAM on three of the defect's structures and on the perfect cell, with the atoms held. Those are the states that were stable in r²SCAN or might become so, and the hybrid hasn't tested any other charge. The valence-band top is the perfect cell's highest level, moved by r²SCAN's step from its k-point to the true top, and the gap of 2.4 eV is DD-RSH-CAM's by our DFT code. DD-RSH-CAM's share of exact exchange falls from 100% at short range to 15% at long range, which is the inverse of the crystal's electronic permittivity, and is half way between at 0.4 Å.", "As the Fermi level rises through the gap, the defect's charge seems to go from +2 to 0. (+2/0) lies 1.58 eV above the valence-band top and 0.81 eV below the conduction-band bottom. It takes more than one electron at once (negative U), and there the charge +1 lies 0.35 eV higher. No negative state was found to be stable in the gap.", "Counting from the valence-band top, the study from r²SCAN+rVV10's energies, in HSE06's gap of 1.8 eV, has (+2/0) at 1.09 eV. That puts (+2/0) 0.76 eV below HSE06's conduction-band bottom.", "At a charge of +2, its 3 nearest Zn (at first 2.46 Å away) move about 0.65 Å outwards, and its nearest Cd (at first 2.64 Å away) moves about 0.65 Å outwards. At a charge of 0, one Cd atom nearby moves 1.0 Å towards the site, and then has 1 Zn at 2.66 Å and 3 Se at 2.84 to 2.96 Å.", "No run was made at a negative charge, since the search stops where PBEsol shows no level of the defect's own for more electrons, so such a state isn't ruled out.", "The study in r²SCAN has these doubts, which the hybrid hasn't tested. A separate search, for the crystal's doping limits, found this defect lower, with a formation energy at the valence-band top of 3.63 eV at a charge of −1, though perhaps on another site. So a stable charge or a level may be missing or wrong here.", "The remaining notes are on the crystal's structure and ground state.", "Another structure of this formula, one built by analogy in space group I-42d, lies 5 meV per atom below the crystal."]}, "run_times": {"this_property": ["Our DFT code, r²SCAN DFPT permittivity and Born charges with their ground state (8 atoms, 128 k-points, 363-point k-mesh for the density and further k-points of its own for the field's response): 1.7 min on 16 vCPUs (AMD EPYC).", "Our DFT code, RPA@r²SCAN dielectric matrix at one q-point with its ground state (8 atoms, 4 k-points, 842 empty bands, 150 eV screening cutoff): 24 s on 16 vCPUs (AMD EPYC).", "Our DFT code, DD-RSH-CAM single point (8 atoms, 80 k-points): 2.6 min on 16 vCPUs (AMD EPYC).", "Our DFT code, r²SCAN single point, 2 runs (8 atoms): 9 s (48 k-points) and 24 s (200 k-points) on 4 vCPUs (AMD EPYC).", "Our DFT code, r²SCAN single point with band energies, 3 runs (8 atoms): from 8 s (48 k-points, bands at 5 k-points) to 26 s (48 k-points, bands at 108 k-points) on 4 vCPUs (AMD EPYC), summing to 51 s.", "Our DFT code, HSE06 single point (8 atoms, 80 k-points): 1.8 min on 16 vCPUs (AMD EPYC).", "Our DFT code, r²SCAN DFPT Γ-point phonons, permittivity and Born charges with their ground state (8 atoms, 128 k-points, 363-point k-mesh for the density and further k-points of its own for the field's response): 2.2 min on 16 vCPUs (AMD EPYC).", "pydefect, finite-size charge corrections, 10 runs: 2 to 3 s each on 4 vCPUs, summing to 26 s.", "Its runs, timed or not, include those on the perfect crystal, and the semilocal search for the defect's structures."]}}